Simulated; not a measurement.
{"formula": "V9S8", "space_group": "P1", "property": "band gap and magnetic moments under pressure", "method": {"name": "r²SCAN, from cells of slightly less and more volume with the shape and atoms relaxed, at 0 K", "program": "dft", "known_error": "In our tests of r²SCAN on nine mostly stiff crystals without moments, the gap's dE/d ln V was on average 1.0 eV from the measured one and its dE/dP 7 meV per GPa, though a soft crystal's error per GPa can be many times that, and those tests say nothing of a magnet's slopes."}, "notes": ["The remaining notes are on the crystal's structure and ground state.", "r²SCAN can choose the wrong magnetic order, or give one to a crystal that really has none."], "caution": "The crystal's structure or ground state is in some doubt; see the notes after the results.", "values": {"gap_slope_with_pressure_meV_per_GPa": -29.0, "gap_slope_with_log_volume_eV": 1.87, "least_direct_gap_slope_with_log_volume_eV": 1.55, "log_moment_slope_with_log_volume": 1.46, "hydrostatic_bulk_modulus_GPa": 64.4}, "structure": {"cell": {"a": 6.93, "b": 6.479, "c": 6.722, "alpha": 87.77, "beta": 75.42, "gamma": 73.97}, "sites": [["V", "1a", 0, 0, 0], ["V", "1a", 0.0323, 0.6401, 0.2368], ["V", "1a", 0.1411, 0.8185, 0.6022], ["V", "1a", 0.1812, 0.4468, 0.8467], ["V", "1a", 0.368, 0.7227, 0.9215], ["V", "1a", 0.4922, 1.0349, 0.006], ["V", "1a", 0.5357, 0.6429, 0.2444], ["V", "1a", 0.6436, 0.8129, 0.6068], ["V", "1a", 0.8158, 0.7219, 0.9168], ["S", "1a", 0.2119, 0.9256, 0.2532], ["S", "1a", 0.3024, 0.0659, 0.7354], ["S", "1a", 0.3701, 0.4041, 0.1237], ["S", "1a", 0.4626, 0.537, 0.59], ["S", "1a", 0.7017, 0.931, 0.2573], ["S", "1a", 0.7951, 0.0646, 0.7405], ["S", "1a", 0.8755, 0.3964, 0.1113], ["S", "1a", 0.9711, 0.5392, 0.5873]], "relaxed_in": "r²SCAN", "starting_structure": "a guess, made by putting other elements into another crystal's structure, and relaxing or resizing it with learned potentials"}, "ground_state": {"method": "r²SCAN", "program": "dft", "energy_above_hull_meV_per_atom": 137, "band_gap_eV": 0.17, "magnetic_order": "antiferromagnetic"}, "notes_on_the_results": {"notes": ["With 1% less and more volume (steps of 0.01 in ln V), and the shape and atoms relaxed, in the same magnetic order, the pressure changes by +0.66 and −0.63 GPa, which is a bulk modulus of 64.4 GPa. Each 1% of volume changes a by 0.34%, b by 0.40% and c by 0.29%, and the angles too.", "The r²SCAN gap changes by −19 meV when squeezed and by +18 meV when stretched, so dE/d ln V is 1.87 eV and dE/dP is −29.0 meV per GPa.", "The least direct gap changes by −16 meV when squeezed and by +15 meV when stretched, so its dE/d ln V is 1.55 eV and its dE/dP is −24.0 meV per GPa.", "The integral of the spin density's size, which is 1.05 μB per atom, changes by −1.48% when squeezed and by +1.43% when stretched, so d ln m/d ln V is 1.46.", "The remaining notes are on the crystal's structure and ground state.", "The crystal's relaxation moved far from the starting structure.", "Calculated moments can open a gap as narrow as this crystal's in one that is really a metal, as r²SCAN's do in TaSe₂, though a real gap may also be wider."]}, "run_times": {"this_property": ["r²SCAN relaxation in a fixed cell, 9 runs (34 atoms, 80 k-points, spin-polarised): from 66 s (1 step) to 4.0 min (6 steps) on 16 vCPUs (AMD EPYC), summing to 26 min.", "r²SCAN single point with band energies, 3 runs (34 atoms, 80 k-points, bands at 159 k-points, spin-polarised): 3.3 to 3.6 min each on 16 vCPUs (AMD EPYC), summing to 10 min.", "Together these used 9.7 vCPU-hours."]}}